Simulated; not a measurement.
{"formula": "LiSiH6I", "space_group": "P1", "property": "refractive index and optical absorption", "method": {"name": "r²SCAN+rVV10 by independent particles, moved to HSE06's gap, without excitons, local fields, phonons or spin–orbit coupling", "program": "dft", "known_error": "In our tests on 54 crystals with direct gaps over 1.2 eV, it missed the refractive index measured below the gap by 3% on average, while Abbe numbers were about a quarter too high, and absorption near the edge was often only half the measured."}, "notes": ["Local fields would lower the index and the absorption most for light polarised perpendicular to its layers. In our tests on four layered semiconductors, that index less the one within the layers was 0.2 to 0.6 too high, so a large birefringence may be half the real one, and a small one many times too small or of the wrong sign. If p, d or f levels of I form a band edge, spin–orbit coupling mixes them, which can shrink the spread between polarisations.", "The onsets rest on HSE06's gap, which is too narrow in such halides, and leave out excitons, which lower a real edge and so take back part of that error. In our tests on five, that gap lay from 1.5 eV under the measured edge of absorption to 0.3 above it.", "Coordinates of k are in the reciprocal axes of the conventional cell.", "The remaining notes are on the crystal's structure and ground state.", "The gap in r²SCAN+rVV10 is typically 20 to 30% too narrow, by our tests.", "With spin–orbit coupling a gap in r²SCAN+rVV10 is usually too narrow, so it needn't be nearer the real one than the gap without."], "caution": "Some of these results are doubtful; see the notes after them.", "values": {"refractive_index_at_long_wavelengths": 1.63, "electronic_permittivity": 2.67, "refractive_index_at_589_nm": 1.66, "refractive_index_at_589_nm_by_polarisation": {"at 27° from c": 1.64, "at 52° from a": 1.66, "at 35° from b": 1.68}, "birefringence_at_long_wavelengths": 0.043, "birefringence_at_589_nm": 0.046, "abbe_number": 32, "onset_of_direct_absorption_at_1_per_μm_eV": 5.92, "onset_above_band_gap_eV": 0.07, "onset_of_direct_absorption_at_10_per_μm_eV": 6.31, "direct_absorption_at_589_nm_per_μm": 0, "efficiency_of_an_ideal_solar_cell_0.5_μm_thick_by_direct_absorption_percent": 0.0}, "structure": {"cell": {"a": 4.624, "b": 4.59, "c": 8.011, "alpha": 89.42, "beta": 93.99, "gamma": 118.85}, "sites": [["Li", "1a", 0, 0, 0], ["Si", "1a", 0.499, 0.3426, 0.4677], ["H", "1a", 0.0348, 0.947, 0.7421], ["H", "1a", 0.1793, 0.0678, 0.3962], ["H", "1a", 0.4644, 0.6437, 0.4932], ["H", "1a", 0.5841, 0.2441, 0.6338], ["H", "1a", 0.7659, 0.4118, 0.3561], ["H", "1a", 0.8879, 0.9753, 0.7351], ["I", "1a", 0.3457, 0.6682, 0.0403]], "relaxed_in": "r²SCAN+rVV10", "starting_structure": "a calculated one from the Alexandria database"}, "ground_state": {"method": "r²SCAN+rVV10", "program": "dft", "energy_above_hull_meV_per_atom": 24, "magnetic_order": "none"}, "notes_on_the_results": {"notes": ["Every transition is moved up by 0.64 eV, which makes the least direct gap 5.88 eV, as in HSE06. The band gap in HSE06 is 5.85 eV, and without phonons nothing is absorbed between the two.", "The transition across r²SCAN+rVV10's least direct gap, at the zone-boundary point k = (−0.5, 0.5, 0.5), is allowed: its Kane energy 2|p|²/m is 1.79 eV, as a mean over polarisations.", "Some polarisation reaches 1 per μm at 5.88 eV, and at 6.41 eV all of them do, a spread of 0.53 eV. The first polarisation lies at 36° from c and the last at 25° from b, 87° apart.", "Up to 13 eV, the mean ε₂, smoothed by 0.1 eV, has peaks of 3.1 at 7.1 eV and 5.8 at 8.7 eV.", "Spin–orbit coupling, which is left out, narrows the least direct gap by 0.14 eV, and may move the onsets by as much."]}, "run_times": {"this_property": ["HSE06 single point with band energies (9 atoms, 32 k-points, bands at 7 k-points): 14 s on 16 vCPUs (Intel Xeon).", "r²SCAN+rVV10 single point with independent-particle optics (9 atoms, 108 k-points, 46 bands, k·p interpolation between the k-points): 57 s on 4 vCPUs (Intel Xeon).", "r²SCAN+rVV10 single point with independent-particle optics (9 atoms, 108 k-points, 1 k-point for the optics, 20 empty bands): 31 s on 4 vCPUs (Intel Xeon).", "Together these used 9.6 vCPU-minutes."]}}